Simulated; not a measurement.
{"material": "amorphous La₂Sr₂O₅ on monolayer MoS₂", "family": "amorphous insulators on monolayer channels", "design": {"channel": "MoS2", "host": "La", "guest": "Sr", "share": 0.5, "nitrogen": 0}, "what": "one cell of amorphous La₂Sr₂O₅", "formula": "La22Sr22O55", "method": "Quenched from the melt with the learned potential PET-MAD, which also gave the vibrations, and relaxed with its cell in r²SCAN (our DFT code). The gap with vibrations is from one snapshot, so its difference from the gap at rest is noisy. A gap is at Γ. It passes over one filled level for every 20 anions, and up to as many empty ones that are spread over fewer than ten atoms. The optical permittivity is from r²SCAN in VASP.", "check_against_measurements": {"summary": "This method failed its check, against 20 barriers for holes by photoemission on MoS₂ and WS₂ of one or more layers. A change of insulator was 1.31 eV off (root mean square), where 0.5 was allowed and predicting no change gives 1.28. The values were 1.0 eV off, and the worst, one each of TiO₂ and ZnO, 2.5 eV. Three changes of channel on silica were 0.95 eV off, against 0.57. Six conduction edges by internal photoemission were from 0.4 eV too low to 1.4 eV too high. These figures are from before hydrogen was tethered to the anions in the melt. The channel's gap, which the barrier for electrons subtracts, is unchecked, as are the density, the permittivity and the bonds.", "properties": {}}, "caveats": ["By our own rule, a cell is partly crystallised if its cations' strongest Bragg peak is over half a perfect crystal's. Glassy ones have 0.15 to 0.4 of it, and some lie between.", "The hybrid's gaps of these glasses can miss those of real films by about 2 eV either way. Silica's is 9.9 eV against a measured 8.9 (Afanas'ev and Stesmans, 2000)."], "quench_ps": 13.8, "partly_crystallised": true, "density_g_cm3": 5.131, "optical_permittivity_zz": 3.695, "gap_ev": {"r2scan": 3.102, "hse06": 4.053, "dielectric_dependent_pbe0": 4.957, "dielectric_dependent_pbe0_with_vibrations": 4.425}, "cations": {"La": {"anions_around": 5.773, "median_bond_angstrom": 2.419}, "Sr": {"anions_around": 5.364, "median_bond_angstrom": 2.515}}, "largest_force_left_ev_angstrom": 0.17, "structure_from_learned_potential": {"lattice_angstrom": [[12.493, 0.0, 0.0], [0.0, 12.493, 0.0], [0.0, 0.0, 12.493]], "sites_fractional": [["O", 0.6669, 0.1261, 0.0497], ["Sr", 0.9281, 0.8405, 0.5071], ["O", 0.9205, 0.631, 0.5013], ["O", 0.7538, 0.0503, 0.5882], ["La", 0.6599, 0.5321, 0.1984], ["Sr", 0.1304, 0.2896, 0.6286], ["O", 0.4955, 0.5644, 0.776], ["La", 0.9039, 0.2914, 0.7952], ["O", 0.4189, 0.3306, 0.9856], ["O", 0.7218, 0.3111, 0.8342], ["La", 0.6667, 0.1902, 0.6961], ["O", 0.2275, 0.1934, 0.4773], ["Sr", 0.3695, 0.553, 0.3447], ["O", 0.1313, 0.8082, 0.4871], ["O", 0.8745, 0.1028, 0.8405], ["La", 0.6123, 0.3735, 0.4359], ["La", 0.6927, 0.7163, 0.9768], ["La", 0.56, 0.9927, 0.9738], ["O", 0.1723, 0.5279, 0.3005], ["La", 0.3947, 0.9978, 0.7456], ["O", 0.9536, 0.8577, 0.716], ["O", 0.804, 0.7968, 0.3628], ["Sr", 0.041, 0.0215, 0.7854], ["La", 0.0137, 0.8312, 0.0221], ["O", 0.0072, 0.0007, 0.4008], ["O", 0.3783, 0.9747, 0.9334], ["O", 0.3359, 0.1708, 0.7115], ["O", 0.0265, 0.0222, 0.0697], ["O", 0.5621, 0.3156, 0.6127], ["Sr", 0.6629, 0.4781, 0.7449], ["Sr", 0.6338, 0.9314, 0.4993], ["O", 0.8259, 0.8841, 0.0225], ["La", 0.1626, 0.3453, 0.351], ["O", 0.6169, 0.5284, 0.0216], ["O", 0.4776, 0.8929, 0.6064], ["O", 0.6127, 0.9571, 0.3086], ["Sr", 0.1488, 0.8582, 0.2934], ["O", 0.7553, 0.2581, 0.4037], ["O", 0.5844, 0.8424, 0.0971], ["Sr", 0.0309, 0.1086, 0.2421], ["La", 0.3233, 0.82, 0.5323], ["La", 0.303, 0.7983, 0.9642], ["La", 0.6242, 0.1369, 0.2517], ["O", 0.0753, 0.4167, 0.5033], ["O", 0.0869, 0.6696, 0.9454], ["O", 0.3145, 0.93, 0.3815], ["Sr", 0.1402, 0.7914, 0.7423], ["O", 0.2306, 0.9458, 0.6592], ["La", 0.8896, 0.4422, 0.529], ["Sr", 0.4402, 0.8955, 0.2169], ["O", 0.6423, 0.3349, 0.1997], ["O", 0.5704, 0.0744, 0.7941], ["O", 0.0323, 0.1201, 0.618], ["Sr", 0.3903, 0.2856, 0.1707], ["O", 0.3289, 0.6376, 0.5117], ["O", 0.1022, 0.3113, 0.8254], ["O", 0.5634, 0.5497, 0.3545], ["Sr", 0.1234, 0.6059, 0.4945], ["La", 0.3908, 0.2682, 0.5523], ["O", 0.8355, 0.1289, 0.2052], ["O", 0.0429, 0.7447, 0.183], ["O", 0.2657, 0.4888, 0.8644], ["La", 0.8844, 0.1429, 0.4941], ["O", 0.3023, 0.3852, 0.6627], ["O", 0.9213, 0.4722, 0.7296], ["Sr", 0.2279, 0.0488, 0.0488], ["O", 0.7677, 0.6809, 0.1583], ["La", 0.2994, 0.3089, 0.8395], ["Sr", 0.5618, 0.7458, 0.726], ["O", 0.7114, 0.4896, 0.5548], ["Sr", 0.6163, 0.3117, 0.9979], ["O", 0.339, 0.7583, 0.7771], ["O", 0.851, 0.2734, 0.6248], ["Sr", 0.4334, 0.5323, 0.9622], ["Sr", 0.771, 0.9306, 0.7514], ["O", 0.7227, 0.7889, 0.6057], ["La", 0.8389, 0.3136, 0.2544], ["O", 0.8101, 0.4857, 0.3194], ["Sr", 0.8707, 0.6721, 0.6981], ["O", 0.5155, 0.1989, 0.399], ["O", 0.2153, 0.198, 0.21], ["O", 0.985, 0.2628, 0.3483], ["O", 0.356, 0.3655, 0.3655], ["O", 0.1379, 0.6078, 0.6923], ["La", 0.084, 0.5171, 0.8346], ["La", 0.8456, 0.0703, 0.0239], ["Sr", 0.7068, 0.6557, 0.4626], ["La", 0.3339, 0.5701, 0.6959], ["O", 0.1479, 0.9009, 0.9086], ["La", 0.1511, 0.0262, 0.5172], ["Sr", 0.9143, 0.6482, 0.2904], ["O", 0.4548, 0.0958, 0.1738], ["O", 0.6248, 0.8555, 0.8662], ["O", 0.259, 0.887, 0.1328], ["Sr", 0.3485, 0.1137, 0.3377], ["La", 0.7411, 0.8632, 0.2084], ["O", 0.7301, 0.6495, 0.8158], ["Sr", 0.1638, 0.6031, 0.1228], ["O", 0.3392, 0.6529, 0.0799]]}, "structure_after_r2scan": {"lattice_angstrom": [[12.852, -0.112, 0.114], [-0.112, 11.956, -0.439], [0.114, -0.439, 12.367]], "sites_fractional": [["O", 0.6859, 0.133, 0.0549], ["Sr", 0.9715, 0.8177, 0.4686], ["O", 0.94, 0.5981, 0.4567], ["O", 0.7084, 0.0614, 0.5876], ["La", 0.677, 0.5082, 0.184], ["Sr", 0.111, 0.379, 0.6558], ["O", 0.4911, 0.5872, 0.789], ["La", 0.8759, 0.2564, 0.7386], ["O", 0.4081, 0.3919, 0.0339], ["O", 0.6981, 0.2943, 0.8022], ["La", 0.5922, 0.1654, 0.7029], ["O", 0.2217, 0.1813, 0.4654], ["Sr", 0.3956, 0.5669, 0.3715], ["O", 0.1552, 0.7911, 0.4548], ["O", 0.8856, 0.0762, 0.813], ["La", 0.6125, 0.37, 0.4335], ["La", 0.733, 0.7048, 0.9656], ["La", 0.5551, 0.9939, 0.978], ["O", 0.2205, 0.5219, 0.2983], ["La", 0.3335, 0.018, 0.7844], ["O", 0.9354, 0.8035, 0.6537], ["O", 0.8292, 0.7817, 0.3505], ["Sr", 0.0739, 0.118, 0.8925], ["La", 0.0418, 0.8488, 0.0524], ["O", 0.9875, 0.0163, 0.4346], ["O", 0.3929, 0.9232, 0.939], ["O", 0.2607, 0.1572, 0.8965], ["O", 0.9741, 0.0923, 0.063], ["O", 0.5466, 0.3246, 0.6051], ["Sr", 0.6451, 0.4739, 0.7321], ["Sr", 0.5546, 0.9567, 0.4876], ["O", 0.8602, 0.8508, 0.0318], ["La", 0.1778, 0.3316, 0.3389], ["O", 0.6393, 0.5174, 0.0009], ["O", 0.4326, 0.0687, 0.6259], ["O", 0.6165, 0.9358, 0.3034], ["Sr", 0.217, 0.7756, 0.2665], ["O", 0.7519, 0.2561, 0.3697], ["O", 0.6115, 0.8137, 0.0679], ["Sr", 0.0475, 0.0752, 0.2486], ["La", 0.3, 0.8392, 0.5453], ["La", 0.2753, 0.7749, 0.939], ["La", 0.6154, 0.1225, 0.2478], ["O", 0.0779, 0.4036, 0.4785], ["O", 0.0789, 0.7218, 0.9118], ["O", 0.3765, 0.8733, 0.3769], ["Sr", 0.0997, 0.8145, 0.7429], ["O", 0.1907, 0.9744, 0.6558], ["La", 0.8991, 0.3995, 0.4396], ["Sr", 0.4723, 0.8464, 0.1977], ["O", 0.6038, 0.3215, 0.1976], ["O", 0.5048, 0.1355, 0.8646], ["O", 0.0605, 0.2089, 0.7272], ["Sr", 0.4159, 0.2993, 0.2042], ["O", 0.3247, 0.6466, 0.533], ["O", 0.1394, 0.3988, 0.9679], ["O", 0.5874, 0.5509, 0.3532], ["Sr", 0.1344, 0.5949, 0.4863], ["La", 0.3801, 0.2589, 0.5473], ["O", 0.8175, 0.0613, 0.2466], ["O", 0.0794, 0.6914, 0.1515], ["O", 0.2726, 0.5746, 0.8977], ["La", 0.8241, 0.0992, 0.4454], ["O", 0.2976, 0.3736, 0.6969], ["O", 0.9453, 0.4422, 0.7585], ["Sr", 0.2771, 0.0572, 0.0629], ["O", 0.7817, 0.6597, 0.1437], ["La", 0.2945, 0.3422, 0.8923], ["Sr", 0.5712, 0.7636, 0.7485], ["O", 0.7385, 0.4778, 0.5403], ["Sr", 0.5989, 0.2987, 0.9791], ["O", 0.3148, 0.7905, 0.7474], ["O", 0.9095, 0.2341, 0.5549], ["Sr", 0.4624, 0.5777, 0.9837], ["Sr", 0.7853, 0.9151, 0.6961], ["O", 0.6304, 0.8082, 0.5794], ["La", 0.8506, 0.2479, 0.1916], ["O", 0.8354, 0.4395, 0.2481], ["Sr", 0.8858, 0.607, 0.6635], ["O", 0.4996, 0.1684, 0.3911], ["O", 0.2464, 0.1949, 0.2165], ["O", 0.9917, 0.2662, 0.2945], ["O", 0.3804, 0.3737, 0.3999], ["O", 0.1301, 0.589, 0.6948], ["La", 0.0719, 0.5382, 0.8711], ["La", 0.8229, 0.0269, 0.9746], ["Sr", 0.7129, 0.6681, 0.4634], ["La", 0.3285, 0.5799, 0.7075], ["O", 0.1596, 0.9349, 0.9218], ["La", 0.0911, 0.1006, 0.5703], ["Sr", 0.9287, 0.6209, 0.2516], ["O", 0.4566, 0.0554, 0.1585], ["O", 0.6792, 0.911, 0.8597], ["O", 0.1738, 0.937, 0.1787], ["Sr", 0.3343, 0.0654, 0.3297], ["La", 0.7607, 0.8591, 0.2124], ["O", 0.7337, 0.6575, 0.7773], ["Sr", 0.2112, 0.5429, 0.1068], ["O", 0.3446, 0.7036, 0.1128]]}, "run_times": ["r²SCAN and HSE06 on the channel in our DFT code, 2 runs (3 to 12 atoms): 8 to 30 s each on 16 vCPUs (AMD EPYC, Intel Xeon).", "melt, quench and vibrations of the glass with PET-MAD, 6 runs (99 atoms): 923 to 1,396 s each on 4 vCPUs (AMD EPYC, Intel Xeon).", "r²SCAN relaxation of the glass in our DFT code, 6 runs (99 atoms): 155 to 805 s each on 16 vCPUs (AMD EPYC, Intel Xeon).", "levels of the glass in our DFT code, once with HSE06 and twice with dielectric-dependent PBE0, 6 runs (99 atoms): 366 to 593 s each on 16 vCPUs (AMD EPYC).", "melt and quench of the film with PET-MAD, 16 runs (120 atoms): 720 to 1,402 s each on 4 vCPUs (AMD EPYC, Intel Xeon).", "relaxation of the sheet on the film with PET-MAD and D3, 16 runs (156 atoms): 242 to 757 s each on 4 vCPUs (AMD EPYC, Intel Xeon).", "r²SCAN+rVV10 relaxation of the stack in our DFT code, 16 runs (156 atoms): 91 to 302 s each on 16 vCPUs (AMD EPYC)."]}